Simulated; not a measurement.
{"formula": "CaZrN2", "space_group": "R-3m", "property": "Seebeck coefficient against doping and temperature", "of": {"carriers": "electrons"}, "method": {"name": "Boltzmann equation at a constant relaxation time, on HSE06's bands with spin–orbit coupling, as our own script fitted them to its levels and r²SCAN's", "program": "The DFT code and BoltzTraP2 26.3.1", "known_error": "In our tests on 16 doped crystals with gaps under 1 eV in r²SCAN, it missed 66 measured coefficients by 20 μV/K in the median, and nine in ten by under 70."}, "notes": ["BoltzTraP2 interpolated the bands from 278 k-points that symmetry leaves distinct, and misses further points near the edges by about 1 meV.", "Each mass is that of one parabolic band with as many electrons and the same conductivity or Seebeck coefficient.", "The values without an axis are for grains of all orientations side by side.", "While one sign of carrier conducts, the coefficient depends on how the relaxation time changes with energy, and not on its length. The second set of values has scattering in proportion to the density of states, which in doped crystals missed measurements by more, nearly always falling short, and sometimes had the wrong sign.", "The highest power factor is sought among the dopings of 10¹⁷ to 10²¹ per cm³ that give the coefficient the carriers' own sign, and leave the Fermi level within 0.5 eV of the gap.", "Doping only moves the Fermi level in the static crystal's bands, which is crude at 10²¹ per cm³. Phonon drag and polarons are left out, and whether the crystal can be so doped or so heated isn't calculated."], "structure": {"cell": {"a": 3.31, "c": 16.788}, "sites": [["Ca", "3a", 0, 0, 0], ["Zr", "3b", 0, 0, 0.5], ["N", "6c", 0, 0, 0.2383]], "relaxed_in": "r²SCAN", "starting_structure": "a calculated one from the Materials Project"}, "values": {"net_doping_per_cm3": [1e+18, 1e+19, 1e+20, 1e+21], "seebeck_coefficient_microvolt_per_K": {"300 K": [-472, -277, -109, -27], "600 K": [-563, -366, -180, -54], "900 K": [-617, -419, -228, -79]}, "seebeck_coefficient_with_scattering_by_density_of_states_microvolt_per_K": {"300 K": [-422, -230, -76, -14], "600 K": [-513, -317, -136, -28], "900 K": [-565, -368, -180, -44]}, "seebeck_coefficient_by_axis_microvolt_per_K": {"a": {"300 K": [-472, -277, -108, -27], "600 K": [-563, -366, -179, -54], "900 K": [-616, -419, -228, -79]}, "c": {"300 K": [-472, -278, -109, -27], "600 K": [-563, -366, -180, -54], "900 K": [-617, -420, -228, -79]}}, "conductivity_over_relaxation_time_1e18_per_ohm_m_s": {"300 K": [0.088, 0.88, 8.5, 73], "600 K": [0.085, 0.84, 8.3, 72], "900 K": [0.081, 0.81, 8.0, 71]}, "conductivity_over_relaxation_time_by_axis_1e18_per_ohm_m_s": {"a": {"300 K": [0.089, 0.89, 8.6, 73], "600 K": [0.085, 0.85, 8.3, 72], "900 K": [0.082, 0.82, 8.1, 71]}, "c": {"300 K": [0.087, 0.86, 8.4, 72], "600 K": [0.083, 0.83, 8.2, 71], "900 K": [0.08, 0.8, 7.9, 70]}}, "undoped_seebeck_coefficient_microvolt_per_K": {"900 K": -289}, "undoped_seebeck_coefficient_with_scattering_by_density_of_states_microvolt_per_K": {"900 K": -294}, "undoped_seebeck_coefficient_by_axis_microvolt_per_K": {"a": {"900 K": -207}, "c": {"900 K": -496}}, "undoped_conductivity_over_relaxation_time_1e18_per_ohm_m_s": {"900 K": 0.0018}, "undoped_conductivity_over_relaxation_time_by_axis_1e18_per_ohm_m_s": {"a": {"900 K": 0.0019}, "c": {"900 K": 0.0015}}, "undoped_carriers_of_each_sign_per_cm3": {"900 K": 1.4e+16}, "fermi_level_above_the_conduction_band_bottom_eV": {"300 K": [-0.08, -0.01, 0.08, 0.39], "600 K": [-0.21, -0.09, 0.06, 0.38], "900 K": [-0.36, -0.18, 0.02, 0.37]}, "conductivity_mass_in_electron_masses": {"300 K": [0.32, 0.32, 0.33, 0.39], "600 K": [0.33, 0.33, 0.34, 0.39], "900 K": [0.35, 0.35, 0.35, 0.4]}, "seebeck_mass_in_electron_masses": {"300 K": [0.85, 0.85, 0.86, 0.9], "600 K": [0.86, 0.86, 0.86, 0.91], "900 K": [0.87, 0.87, 0.87, 0.91]}, "highest_power_factor_over_relaxation_time_1e10_W_per_m_K2_s": {"300 K": 10, "600 K": 28, "900 K": 50}, "doping_at_that_power_factor_per_cm3": {"300 K": 7e+19, "600 K": 2e+20, "900 K": 4e+20}, "seebeck_coefficient_at_that_power_factor_microvolt_per_K": {"300 K": -135, "600 K": -134, "900 K": -136}, "gap_of_these_bands_eV": 1.38}, "ground_state": {"method": "r²SCAN", "program": "dft", "energy_above_hull_meV_per_atom": 0, "magnetic_order": "none"}, "notes_on_the_results": {"notes": ["The bands are r²SCAN's, corrected by a fit to HSE06's own levels at 76 k-points. Near the edges the fit misses a point that is left out of it by about 1 meV, on average.", "The bands have a gap of 1.38 eV, against a gap of 0.81 eV in r²SCAN with spin–orbit coupling.", "Within 0.3 eV of their bottom, the conduction bands have minima at the zone-boundary point k = (0, 0.5, 1) (3 valleys). Here k is in the reciprocal axes of the conventional cell. Valleys with a barrier of under 15 meV between them count as one.", "The undoped values hang on the gap, and the coefficient above all on the assumption that electrons and holes have the same relaxation time. At 900 K they hold only for a perfect crystal, since a real one's defects can outnumber so few carriers. At 300 and 600 K the gap is too wide for the sums to give them.", "The remaining notes are on the crystal's structure and ground state.", "At its size, the gap in r²SCAN is typically 20 to 40% too narrow, by our tests, and can be under half the real one."]}, "run_times": {"this_property": ["r²SCAN+SOC single point with band energies, 5 runs (4 atoms, 432 k-points): from 11 s (bands at 28 k-points) to 18 s (bands at 102 k-points) on 4 vCPUs, summing to 76 s.", "Gaussian-process model of a hybrid's correction to the bands, 3 runs: 1 to 2 s each on 4 vCPUs (AMD EPYC), summing to 4 s.", "HSE06+SOC single point with band energies, 2 runs (4 atoms, 196 k-points, light settings): 32 s (bands at 28 k-points) and 41 s (bands at 20 k-points) on 16 vCPUs.", "BoltzTraP2, band interpolation and Boltzmann transport (4 atoms, 4 bands, 278 irreducible k-points): 7 s on 4 vCPUs (AMD EPYC).", "BoltzTraP2, band interpolation and search for valleys (4 atoms, 4 bands, 278 irreducible k-points): 5 s on 4 vCPUs (AMD EPYC).", "Together these used 26 vCPU-minutes."]}}